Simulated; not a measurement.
{"title": "COF₂ breaking its C–F bond, on bare monoclinic WO₃(001)", "sort": "an etchant's dissociation", "process": "chemical etching, by neutral molecules or atoms in a vacuum, with no ions, light or solvent", "equation": "the surface + COF₂(g) → COF (on 1 O) + F (on 1 W)", "notation": "A star marks an atom that is bound to the rest of the solid, a dot a dangling bond, and (g) one molecule or atom in the gas.", "surface": "bare monoclinic WO₃(001).", "molecules": ["COF₂, carbonyl fluoride"], "series": [{"series": "A molecule breaks one of its bonds on a bare surface (the surface: bare monoclinic WO₃(001))", "what_changes": "the etchant", "here": "COF₂"}, {"series": "A molecule breaks one of its bonds on a bare surface (the etchant: COF₂)", "what_changes": "the surface and its site", "here": "bare monoclinic WO₃(001)"}], "method": {"slab": "The slab was cut from the bulk crystal, with 4 layers of octahedra, of which the lowest 2 are held. Half of the outer W keep their upright O. Its back is bare and relaxed. For this record DFT relaxed all but the 64 held atoms of the slab's 128 (W₃₂O₉₆), in a periodic cell of 10.42 by 10.42 Å at 90° (1.08 nm²) that is 30 Å high.", "dft": "Plane-wave PAW DFT, with a cutoff of 570 eV (around which the plane waves fade out), a 2×2 mesh of k-points shifted from Γ by 0.5 and 0.5 of a step, Gaussian smearing of 0.01 eV and a dipole correction. Each gas is one molecule in a box, at the same cutoff. Structures were converged on r²SCAN+rVV10's own forces, to 0.03 eV/Å unless a doubt says otherwise, by our optimiser, in which a learned potential only chooses the next point. Each energy is then a single point with a search for lower electronic states, magnetic ones included. The values in HSE06-D3(BJ), rev-vdW-DF2, RPBE and ωB97M-V are such single points on r²SCAN+rVV10's structures, and not those methods' own minima or saddles. RPBE has no dispersion term, so can put a state that dispersion binds, as it does a large adsorbed molecule, far too high.", "search": "Paths were searched with the potential PET-MAD (PET-MAD-S 1.6, learned from r²SCAN without spin), with D3(BJ) added. From 9 choices of reacting atoms it relaxed 112 poses with the bonds half made, tried to climb from 16 of them to saddles, and drove the bonds from 10 other starts, and found 10 paths, repeats included. 3 of the lowest paths were then tried in DFT. The record gives one that runs downhill from the gas if there is one, and otherwise the lowest, preferring those without side reactions. Each saddle has a negative curvature in DFT, and was followed down on both sides. A lower path, or another reaction altogether, may exist. Any barrier between the gas and the path's start wasn't searched for in DFT. Beside those counts, a second search from 40 new starts, with another learned potential, offered DFT no further path. The lowest product was sought from poses of the whole gas, and then by 425 relaxations in another learned potential, with the fragments set down at random sites or as in like cases' products. DFT relaxed 4 of the forms that those searches gave. The times that are listed leave out those searches' runs on the potentials.", "zero_point_terms": "They are harmonic, from the vibrations of 12 atoms at and around the reacting bonds, with all the others held.", "warnings": "The optimiser's points go through the program's interface for dynamics, which can warn of a trajectory's energy whenever the search jumps to an unrelated structure. A real change of electronic state at a given structure shows against its single point, and is then listed as a doubt."}, "known_errors": ["This sort of step hasn't been checked against measurements. Where 17 saddles from the same search were set against experiments, mostly for small molecules on silicon and metals, r²SCAN+rVV10's energy from the gas was off by 0.38 eV on average (70% of their mean size), and too low in 16.", "In a random 44 steps with a whole barrier, a harder search from another seed moved that by a mean 0.04 eV (3%), and lowered no highest saddle by over 0.05 eV, but in two it found only a barrier 0.3 or 0.5 eV (5 or 48%) higher. Of eight with a partial or stray path, it lowered one by 1.05 eV (75% of those barriers' mean). Of 11 with no barrier, it gave a saddle in one. ", "Energies are electronic ones, extrapolated to no smearing, with no zero-point, thermal or entropy terms and no spin–orbit coupling. They hold for this slab and coverage, and the slab's size wasn't varied for this case.", "The usual search tries only some starts, at nearby pairs of sites, so for a dissociation it can miss a much easier route, such as an attack from another side or by a farther atom."], "doubts": ["The crystal's relaxed lattice is up to 2.5% from the measured one (Acta Cryst. B 25, 1420), and the slab's W planes lie 3 to 4% further apart than in that relaxed crystal.", "Some of these results are doubtful; see the notes after them."], "reacting_bonds": {"mechanism_searched": "One C–F bond parts. The halves were drawn towards open atoms of the surface, but are free to end anywhere, or to part further.", "site_and_mechanism": "with F drawn to W and C to O", "bonds_to_break": ["F131–C129"], "pairs_that_the_search_drew_together": ["W107–F131", "O125–C129"]}, "outcome": "One saddle was found on the path. The lowest product found with no other bond of the gas parted is COF (on 1 O and 1 W) + F (on 1 W).", "values": [{"quantity": "barrier", "definition": "The energy of the saddle less that of the adsorbed complex. The path itself starts 0.39 eV above the latter, and no barrier between those two was calculated.", "eV": {"r²SCAN+rVV10": 1.04, "HSE06-D3(BJ)": 1.49, "rev-vdW-DF2": 0.97, "RPBE": 1.2, "ωB97M-V": 1.29}, "agreement": "The slab's 4 methods with dispersion span 0.52 eV, or 50% of r²SCAN+rVV10's value.", "zero_point_term_to_add_eV": {"r²SCAN+rVV10": -0.04}}, {"quantity": "saddle's energy from the gas", "definition": "The energy of the saddle less that of the reactants apart. It's negative where the saddle lies below the gas's level.", "eV": {"r²SCAN+rVV10": 0.23, "HSE06-D3(BJ)": 0.86, "rev-vdW-DF2": 0.39, "RPBE": 1.35, "ωB97M-V": 0.52}, "agreement": "The slab's 4 methods with dispersion agree on the sign, and span 0.63 eV, or 274% of r²SCAN+rVV10's value. RPBE, without dispersion, has the same sign as r²SCAN+rVV10.", "zero_point_term_to_add_eV": {"r²SCAN+rVV10": 0.01}}, {"quantity": "reverse barrier", "definition": "The energy of the saddle less that of the path's end.", "eV": {"r²SCAN+rVV10": 0.93, "HSE06-D3(BJ)": 1.06, "rev-vdW-DF2": 0.87, "RPBE": 0.88, "ωB97M-V": 0.98}, "agreement": "The slab's 4 methods with dispersion span 0.19 eV, or 20% of r²SCAN+rVV10's value.", "zero_point_term_to_add_eV": {"r²SCAN+rVV10": -0.04}}, {"quantity": "largest rise", "definition": "Each method's own largest rise from one state to a later one, between the reactants and the products, among the states that it calculated. In r²SCAN+rVV10 it's from the adsorbed complex to the saddle.", "eV": {"r²SCAN+rVV10": 1.04, "HSE06-D3(BJ)": 1.49, "rev-vdW-DF2": 0.97, "RPBE": 1.35, "ωB97M-V": 1.29}, "agreement": "The slab's 4 methods with dispersion span 0.52 eV, or 50% of r²SCAN+rVV10's value.", "zero_point_term_to_add_eV": {"r²SCAN+rVV10": -0.04}}, {"quantity": "adsorption energy", "definition": "The energy of the adsorbed complex less that of the reactants apart. It's negative where the gas binds, before it reacts. Only places near the reacting sites were searched.", "eV": {"r²SCAN+rVV10": -0.81, "HSE06-D3(BJ)": -0.64, "rev-vdW-DF2": -0.58, "RPBE": 0.15, "ωB97M-V": -0.77}, "agreement": "The slab's 4 methods with dispersion agree on the sign, and span 0.23 eV, or 28% of r²SCAN+rVV10's value. RPBE, without dispersion, has the opposite sign to r²SCAN+rVV10.", "zero_point_term_to_add_eV": {"r²SCAN+rVV10": 0.05}}, {"quantity": "reaction energy", "definition": "The energy of the path's end less that of the reactants apart. It's negative where the step releases energy. The product is the minimum in which this path ends, and may not be the lowest.", "eV": {"r²SCAN+rVV10": -0.7, "HSE06-D3(BJ)": -0.21, "rev-vdW-DF2": -0.48, "RPBE": 0.47, "ωB97M-V": -0.46}, "agreement": "The slab's 4 methods with dispersion agree on the sign, and span 0.49 eV, or 70% of r²SCAN+rVV10's value. RPBE, without dispersion, has the opposite sign to r²SCAN+rVV10.", "zero_point_term_to_add_eV": {"r²SCAN+rVV10": 0.04}}, {"quantity": "reaction energy to the lowest product found", "definition": "The energy of the same bond's splitting, to the lowest product of a separate search over sites and conformers, which a learned potential proposed and DFT relaxed. No path to that product was calculated. This case's series take this value. In it C129 is bonded to O130, O127 and F132; F131 is bonded to W107.", "eV": {"r²SCAN+rVV10": -1.4, "HSE06-D3(BJ)": -0.71, "rev-vdW-DF2": -1.06, "RPBE": 0.24, "ωB97M-V": -1.2}, "agreement": "The slab's 4 methods with dispersion agree on the sign, and span 0.69 eV, or 49% of r²SCAN+rVV10's value. RPBE, without dispersion, has the opposite sign to r²SCAN+rVV10."}], "rate_constants": {"about": "log₁₀ of rates in s⁻¹ over one saddle at one site, by harmonic transition-state theory. Each takes its method's energies, and r²SCAN+rVV10's quantum vibrations of the atoms that the zero-point terms cover, with those under 50 cm⁻¹ raised to that. The spread is that of the methods with dispersion. It isn't the whole error, since tunnelling, other paths, anharmonic motion and the other atoms' entropy are left out. None is given where a barrier is too low for the theory, or from a molecule that the method binds by under 3kT. They haven't been checked against measurements, and aren't rates of growth or etching.", "tables": [{"of": "From the gas over the saddle. It's for a free site and an ideal gas at 1 Torr, and holds while adsorbed molecules mostly desorb again. None is given where they would mostly fill the site.", "rates": [{"celsius": 25, "log10_per_second": {"r²SCAN+rVV10": null, "HSE06-D3(BJ)": -14.8, "rev-vdW-DF2": -6.9, "RPBE": -23.2, "ωB97M-V": null}}, {"celsius": 250, "log10_per_second": {"r²SCAN+rVV10": -2.3, "HSE06-D3(BJ)": -8.3, "rev-vdW-DF2": -3.8, "RPBE": -13.1, "ωB97M-V": -5.1}, "spread_in_decades": 6.0}, {"celsius": 600, "log10_per_second": {"r²SCAN+rVV10": -1.1, "HSE06-D3(BJ)": -4.7, "rev-vdW-DF2": -2.0, "RPBE": -7.6, "ωB97M-V": -2.8}, "spread_in_decades": 3.6}]}, {"of": "From the adsorbed complex over the saddle. The molecule can desorb instead, so this doesn't rank gases by how readily they react.", "rates": [{"celsius": 25, "log10_per_second": {"r²SCAN+rVV10": -5.2, "HSE06-D3(BJ)": -12.8, "rev-vdW-DF2": -3.9, "RPBE": null, "ωB97M-V": -9.4}, "spread_in_decades": 8.9}, {"celsius": 250, "log10_per_second": {"r²SCAN+rVV10": 2.1, "HSE06-D3(BJ)": -2.3, "rev-vdW-DF2": 2.8, "RPBE": null, "ωB97M-V": -0.4}, "spread_in_decades": 5.1}, {"celsius": 600, "log10_per_second": {"r²SCAN+rVV10": 6.0, "HSE06-D3(BJ)": 3.4, "rev-vdW-DF2": 6.4, "RPBE": null, "ωB97M-V": 4.5}, "spread_in_decades": 3.0}]}, {"of": "Backwards from the path's end over the saddle.", "rates": [{"celsius": 25, "log10_per_second": {"r²SCAN+rVV10": -3.2, "HSE06-D3(BJ)": -5.4, "rev-vdW-DF2": -2.0, "RPBE": -2.3, "ωB97M-V": -4.0}, "spread_in_decades": 3.4}, {"celsius": 250, "log10_per_second": {"r²SCAN+rVV10": 3.4, "HSE06-D3(BJ)": 2.2, "rev-vdW-DF2": 4.1, "RPBE": 3.9, "ωB97M-V": 2.9}, "spread_in_decades": 1.9}, {"celsius": 600, "log10_per_second": {"r²SCAN+rVV10": 6.9, "HSE06-D3(BJ)": 6.2, "rev-vdW-DF2": 7.3, "RPBE": 7.3, "ωB97M-V": 6.7}, "spread_in_decades": 1.1}]}]}, "notes": ["HSE06-D3(BJ)'s values are less sure, since the program warned of the surface before the step, the saddle, the path's end and the adsorbed complex (dispersion reference change).", "D3's coefficients for W switch near these structures, by a step of about 0.15 eV for each such atom, so HSE06-D3(BJ)'s values, and any that build on them, are less sure."], "states": {"about": "All of these are r²SCAN+rVV10's, unless a key names another method. An atom's number is its place in the cell, and a bonded neighbour is any atom within about 1.3 times the sum of the covalent radii, which at a saddle can be a mere contact. Energies count from the surface before the step, with any arriving gas far away. An imaginary wavenumber is from DFT's curvature along a direction that the optimiser's model gave, so its size is a lower limit. Stiff vibrations are the harmonic ones above 1300 cm⁻¹, of the atoms around the reacting bonds alone. A slab's gap and edges are those of the whole thin slab at its k-points, surface states and underside included, so they aren't the material's own. Those points omit Γ, so they can overstate even the slab's gap, and serve only to compare states. Where a molecule has no bound empty level, its LUMO is a state of its box. The dipole is the whole cell's, and is positive where its positive end is on top.", "in_order": [{"state": "the surface before the step", "is": "a minimum", "bonded_neighbours_Å": {"W107": "O95 1.73, O101 1.85, O121 1.87, O105 1.90, O123 1.92", "O125": "W118 1.69"}, "bader_charges_e": {"W107": 3.13, "O125": -0.79}, "gap_eV": {"r²SCAN+rVV10": 2.05, "HSE06-D3(BJ)": 2.95}, "band_edges_from_the_vacuum_eV": {"r²SCAN+rVV10": {"highest_filled": -8.37, "lowest_empty": -6.32}, "HSE06-D3(BJ)": {"highest_filled": -9.12, "lowest_empty": -6.17}}, "dipole_e_Å": -0.01}, {"state": "the arriving gas", "is": "a molecule of COF₂", "lengths_Å": {"F131–C129": 1.32}, "stiff_vibrations_per_cm": [1957], "bonded_neighbours_Å": {"C129": "O130 1.17, F132 1.32, F131 1.32", "F131": "C129 1.32"}, "bader_charges_e": {"C129": 2.49, "F131": -0.65}, "homo_lumo_gap_eV": {"r²SCAN+rVV10": 7.52, "HSE06-D3(BJ)": 9.08}}, {"state": "the adsorbed complex", "is": "a minimum off the path, the lowest that was found with the gas whole, which may lie at another site", "energy_eV": -0.81, "lengths_Å": {"F131–C129": 1.3, "O130–W110": 2.41, "C129–W110": 3.35}, "stiff_vibrations_per_cm": [1328, 1862], "bonded_neighbours_Å": {"W110": "O94 1.73, O111 1.85, O119 1.87, O103 1.91, O114 1.93, O130 2.41", "C129": "O130 1.19, F132 1.29, F131 1.30", "O130": "C129 1.19, W110 2.41", "F131": "C129 1.30"}, "bader_charges_e": {"W110": 3.16, "C129": 2.56, "O130": -1.23, "F131": -0.65, "sum over the atoms from the gas": 0.02}, "gap_eV": {"r²SCAN+rVV10": 2.06, "HSE06-D3(BJ)": 2.96}, "dipole_e_Å": 0.29, "other_bonds_since_the_reactants": "W110–O130 formed"}, {"state": "the path's start", "is": "a minimum", "energy_eV": -0.42, "lengths_Å": {"F131–C129": 1.35, "W107–F131": 2.72, "O125–C129": 2.67}}, {"state": "the saddle", "is": "a saddle", "energy_eV": 0.23, "lengths_Å": {"F131–C129": 1.6, "W107–F131": 2.24, "O125–C129": 1.69}, "imaginary_wavenumber_per_cm": 370, "stiff_vibrations_per_cm": [1892], "bonded_neighbours_Å": {"W107": "O95 1.74, O101 1.83, O121 1.87, O105 1.91, O123 1.97, F131 2.24", "O125": "C129 1.69, W118 1.77", "C129": "O130 1.17, O125 1.69, F132 1.31, F131 1.60", "F131": "C129 1.60, W107 2.24"}, "bader_charges_e": {"W107": 3.18, "O125": -0.88, "C129": 2.32, "F131": -0.63, "sum over the atoms from the gas": -0.18}, "gap_eV": {"r²SCAN+rVV10": 1.98, "HSE06-D3(BJ)": 2.88}, "dipole_e_Å": -0.16}, {"state": "the path's end", "is": "a minimum", "energy_eV": -0.7, "lengths_Å": {"F131–C129": 2.67, "W107–F131": 1.92, "O125–C129": 1.33}, "stiff_vibrations_per_cm": [1852], "bonded_neighbours_Å": {"W107": "O95 1.79, O123 1.83, O105 1.89, O121 1.93, O101 2.04, F131 1.92", "O125": "C129 1.33, W118 1.90", "C129": "O130 1.18, O125 1.33, F132 1.32", "F131": "W107 1.92"}, "bader_charges_e": {"W107": 3.24, "O125": -1.15, "C129": 2.44, "F131": -0.67, "sum over the atoms from the gas": -0.07}, "gap_eV": {"r²SCAN+rVV10": 1.97, "HSE06-D3(BJ)": 2.87}, "dipole_e_Å": -0.28}]}, "structures": {"about": "Positions in Å of the reacting groups and the atoms that hold them, with the vacuum along +z. The minima and saddles are r²SCAN+rVV10's. The slab is periodic in its plane, so two bonded atoms may be printed a cell apart.", "the path's start": "O95 9.02 6.12 17.75; O101 10.83 7.32 19.54; O105 10.58 4.72 19.66; W107 9.39 6.18 19.44; W118 12.10 8.70 20.14; O121 8.26 7.54 20.03; O123 8.07 4.97 20.15; O125 12.04 8.32 21.79; C129 9.92 7.23 22.98; O130 9.29 8.20 22.84; F131 9.99 6.22 22.09; F132 10.65 6.88 23.99", "the saddle": "O95 9.02 6.05 17.74; O101 10.87 7.33 19.23; O105 10.62 4.68 19.58; W107 9.46 6.19 19.43; W118 12.07 8.73 19.96; O121 8.28 7.55 19.94; O123 8.11 4.95 20.16; O125 11.80 8.13 21.60; C129 10.41 7.67 22.45; O130 9.58 8.51 22.44; F131 10.11 6.39 21.56; F132 10.97 7.08 23.48", "the path's end": "O95 9.13 6.07 17.75; O101 10.97 7.26 19.28; O105 10.60 4.57 19.50; W107 9.38 6.00 19.52; W118 11.95 8.66 19.81; O121 8.34 7.59 19.88; O123 7.97 4.94 20.02; O125 11.84 8.30 21.67; C129 10.88 8.41 22.59; O130 9.92 9.10 22.55; F131 9.94 6.23 21.34; F132 11.19 7.63 23.61"}, "notes_on_the_results": {"doubts": ["The program warned of the lowest product in HSE06-D3(BJ) (dispersion reference change)."]}, "run_times": ["search for the step's paths with the learned potential PET-MAD and D3(BJ) (132 atoms): 2,211 s on 16 vCPUs (Intel Xeon).", "starts for a second search with the learned potential PET-MAD and D3(BJ) (132 atoms): 454 s on 8 vCPUs (Intel Xeon).", "searches for saddles and their ends with a learned potential, and not DFT (132 atoms): 47 s on one shared H100.", "r²SCAN+rVV10 relaxation, with the learned potential PET-MAD choosing the steps, 10 runs (128 to 132 atoms): 145 to 549 s each on 16 vCPUs (AMD EPYC, AMD EPYC 9755, Intel Xeon, Intel Xeon 6975P-C).", "r²SCAN+rVV10 single point, with a search for lower electronic states, 13 runs (128 to 132 atoms): 308 to 715 s each on 16 vCPUs (AMD EPYC, AMD EPYC 9755, Intel Xeon, Intel Xeon 6975P-C).", "r²SCAN+rVV10 relaxation of a molecule in the DFT code, with the learned potential PET-MAD choosing the steps (4 atoms): 18 s on 8 vCPUs (AMD EPYC).", "r²SCAN+rVV10 single point of a molecule in the DFT code, with a search for lower electronic states (4 atoms): 19 s on 8 vCPUs (AMD EPYC).", "r²SCAN+rVV10 search for saddles and their ends in the DFT code, with the learned potential PET-MAD choosing the steps (132 atoms): 4,715 s on 16 vCPUs (Intel Xeon).", "rev-vdW-DF2 single point, with a search for lower electronic states, 2 runs (128 to 132 atoms): 134 to 244 s each on 16 vCPUs (AMD EPYC 9755, AMD EPYC 9R45).", "RPBE single point, with a search for lower electronic states, 2 runs (128 to 132 atoms): 182 to 326 s each on 16 vCPUs (AMD EPYC, Intel Xeon 6975P-C).", "HSE06-D3(BJ) single point, with a search for lower electronic states (132 atoms): 44 s on one H100.", "ωB97M-V single point, with a search for lower electronic states, 2 runs (128 to 132 atoms): 95 to 120 s each on one H100.", "rev-vdW-DF2 single point of a molecule in the DFT code, with a search for lower electronic states (4 atoms): 10 s on 8 vCPUs (AMD EPYC).", "RPBE single point of a molecule in the DFT code, with a search for lower electronic states (4 atoms): 6 s on 8 vCPUs (AMD EPYC).", "HSE06-D3(BJ) single point of a molecule in the DFT code, with a search for lower electronic states (4 atoms): 17 s on 8 vCPUs (AMD EPYC).", "ωB97M-V single point of a molecule in the DFT code, with a search for lower electronic states (4 atoms): 43 s on 8 vCPUs (AMD EPYC).", "HSE06-D3(BJ) single point, with a search for lower electronic states (128 atoms): 2,404 s on 16 vCPUs (Intel Xeon).", "a run of the DFT code that needed more memory (128 atoms): 2,837 s on 16 vCPUs (Intel Xeon).", "rev-vdW-DF2 single points on 3 structures in the DFT code, with a search for lower electronic states (132 atoms): 524 s on 16 vCPUs (AMD EPYC).", "RPBE single points on 3 structures in the DFT code, with a search for lower electronic states (132 atoms): 459 s on 16 vCPUs (AMD EPYC).", "HSE06-D3(BJ) single points on 3 structures in the DFT code, with a search for lower electronic states (132 atoms): 103 s on one H100.", "ωB97M-V single points on 3 structures in the DFT code, with a search for lower electronic states (132 atoms): 338 s on one H100.", "r²SCAN+rVV10 force constants by finite differences in the DFT code, 4 runs (128 to 132 atoms): 800 to 2,843 s each on 16 vCPUs (AMD EPYC, Intel Xeon).", "r²SCAN+rVV10 force constants by finite differences in the DFT code (4 atoms): 56 s on 8 vCPUs (AMD EPYC)."]}